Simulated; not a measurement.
{"formula": "Y2Ni4SbAs3", "space_group": "P-4m2", "property": "band gap", "method": {"name": "HSE06, without phonons or spin–orbit coupling, but for the values that name the coupling", "program": "dft", "known_error": "In our tests HSE06 closed several narrow gaps, of up to 0.3 eV, and an optical one of 0.75 eV. A zero can also be false where the real crystal has a lower symmetry."}, "values": {"band_gap_eV": 0.0, "band_gap_with_spin_orbit_eV": 0.0}, "structure": {"cell": {"a": 4.139, "c": 9.756}, "sites": [["Y", "2g", 0, 0.5, 0.2288], ["Ni", "1a", 0, 0, 0], ["Ni", "1b", 0.5, 0.5, 0], ["Ni", "2g", 0, 0.5, 0.638], ["Sb", "1c", 0.5, 0.5, 0.5], ["As", "1d", 0, 0, 0.5], ["As", "2g", 0, 0.5, 0.874]], "relaxed_in": "r²SCAN", "starting_structure": "a calculated one from the Alexandria database"}, "ground_state": {"method": "r²SCAN", "program": "dft", "energy_above_hull_meV_per_atom": 126, "band_gap_eV": 0.0, "band_gap_with_spin_orbit_eV": 0.0, "magnetic_order": "none"}, "notes_on_the_results": {"notes": ["When HSE06 is made self-consistent with spin–orbit coupling, there is still no gap."]}, "run_times": {"this_property": ["HSE06 single point with band energies (10 atoms, 147 k-points, bands at 9 k-points): 82 s on 16 vCPUs (Intel Xeon).", "r²SCAN+SOC single point with band energies (10 atoms, 192 k-points, with a search for the band edges over many further k-points): 56 s on 16 vCPUs (Intel Xeon).", "HSE06+SOC single point with band energies (10 atoms, 147 k-points, bands at 4 k-points): 8.5 min on 32 vCPUs (Intel Xeon).", "Together these used 5.1 vCPU-hours."]}}